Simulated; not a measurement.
{"formula": "KNbWO6", "space_group": "Ima2", "property": "elastic stiffness", "method": {"name": "r²SCAN, from the stresses under small strains with the atoms relaxed, at 0 K", "program": "dft", "known_error": "In our tests of r²SCAN on semiconductors and insulators without moments, the bulk modulus was typically 6% from the measured one (167 crystals), and the shear modulus 4%, mostly too high (57)."}, "notes": ["The values leave out spin–orbit coupling.", "The remaining notes are on the crystal's structure and ground state.", "In a wide-gap oxide of Ti, V, Nb, Ta, Mo or W, the gap in r²SCAN is typically 0 to 15% below the measured edge of absorption, by our tests.", "With spin–orbit coupling a gap in r²SCAN is usually too narrow, so it needn't be nearer the real one than the gap without."], "caution": "Some of these results are doubtful; see the notes after them.", "values": {"bulk_modulus_GPa": null, "shear_modulus_GPa": null, "young_modulus_GPa": null, "poisson_ratio": null, "elastically_stable": null, "elastic_constants_GPa": null, "density_g_per_cm3": 4.81}, "structure": {"cell": {"a": 7.332, "b": 10.204, "c": 7.603}, "sites": [["K", "4b", 0.25, 0.1635, 0], ["Nb", "4a", 0, 0, 0.3838], ["W", "4b", 0.25, 0.7521, 0.6549], ["O", "4b", 0.25, 0.067, 0.3584], ["O", "4b", 0.25, 0.6815, 0.369], ["O", "8c", 0.0676, 0.6295, 0.6822], ["O", "8c", 0.0697, 0.63, 0.0498]], "relaxed_in": "r²SCAN", "starting_structure": "a calculated one from the Materials Project"}, "ground_state": {"method": "r²SCAN", "program": "dft", "energy_above_hull_meV_per_atom": 0, "magnetic_order": "none"}, "notes_on_the_results": {"notes": ["A strain of about 1% moves atoms by up to 0.63 Å, too far for the stresses to be taken as linear in it, so there are no reliable elastic constants. The crystal is very soft along that motion, or unstable. Atoms of the site K move furthest, one of them roughly along b, under the strain ε₁ = +1%, ε₄ = +1.5% (x along a and y in the plane of a and b).", "A linear fit to the stresses all the same gives, in GPa, C₁₁ = 206, C₁₂ = 62.7, C₁₃ = 40.1, C₂₂ = 115, C₂₃ = 72.2, C₃₃ = 99.0, C₄₄ = 30.1, C₅₅ = 11.7, C₆₆ = 38.9 (atoms relaxed under strains of about 1%, x along a and y in the plane of a and b). Hill's mean of those gives a bulk modulus of 83.0 GPa and a shear modulus of 27.6 GPa. These numbers may be far off, and don't count as results.", "The remaining notes are on the crystal's structure and ground state.", "The crystal's relaxation moved far from the starting structure."]}, "run_times": {"this_property": ["r²SCAN relaxation in a fixed cell for the elastic constants, 6 runs (18 atoms, 4×4×4 k-mesh): from 45 s (8 steps) to 5.0 min (12 steps) on 4 vCPUs, summing to 13 min."]}}